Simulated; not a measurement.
{"formula": "HgZnSe2", "space_group": "Pna2_1", "property": "Seebeck coefficient against doping and temperature", "of": {"carriers": "electrons"}, "method": {"name": "Boltzmann equation at a constant relaxation time, on r²SCAN's bands with spin–orbit coupling and without rVV10", "program": "The DFT code and BoltzTraP2 26.3.1", "known_error": "In our tests on 18 doped crystals with gaps under 1 eV in r²SCAN, it missed 76 measured coefficients by 24 μV/K in the median, and nine in ten by under 100. Our checks add no k-points between the lines that a note describes, so a value can occasionally be off by several times what they show, above all where many bands cross near an edge, as in a supercell."}, "notes": ["The undoped values hang on the gap, and the coefficient above all on the assumption that electrons and holes have the same relaxation time. At 300 K they hold only for a perfect crystal, since a real one's defects can outnumber so few carriers.", "Each mass is that of one parabolic band with as many electrons and the same conductivity or Seebeck coefficient. Those are of the electrons alone, and count the undoped crystal's own among them.", "The values without an axis are for grains of all orientations side by side.", "While one sign of carrier conducts, the coefficient depends on how the relaxation time changes with energy, and not on its length. The second set of values has scattering in proportion to the density of states, which in doped crystals missed measurements by more, nearly always falling short, and sometimes had the wrong sign.", "The highest power factor is sought among the dopings of 10¹⁷ to 10²¹ per cm³ that give the coefficient the carriers' own sign, and leave the Fermi level within 0.5 eV of the gap.", "Doping only moves the Fermi level in the static crystal's bands, which is crude at 10²¹ per cm³. Phonon drag and polarons are left out, and whether the crystal can be so doped or so heated isn't calculated.", "The remaining notes are on the crystal's structure and ground state.", "Without spin–orbit coupling, a narrow gap in r²SCAN+rVV10 of a compound of Sb, Te, Hg or Tl can be too wide as well as too narrow."], "caution": "Some of these results are doubtful; see the notes after them.", "structure": {"cell": {"a": 7.162, "b": 8.323, "c": 6.83}, "sites": [["Hg", "4a", 0.0875, 0.1241, 0], ["Zn", "4a", 0.0788, 0.6255, 0.0027], ["Se", "4a", 0.0678, 0.6113, 0.6452], ["Se", "4a", 0.0963, 0.1387, 0.6113]], "relaxed_in": "r²SCAN+rVV10", "starting_structure": "a calculated one from the Alexandria database"}, "values": {"net_doping_per_cm3": [1e+18, 1e+19, 1e+20, 1e+21], "seebeck_coefficient_microvolt_per_K": {"300 K": [null, -48, null, null], "600 K": [-234, -94, null, null], "900 K": [-235, -135, null, null]}, "seebeck_coefficient_with_scattering_by_density_of_states_microvolt_per_K": {"300 K": [null, -13, null, null], "600 K": [null, -35, null, null], "900 K": [-188, null, null, null]}, "seebeck_coefficient_by_axis_microvolt_per_K": {"a": {"300 K": [-146, -47, null, null], "600 K": [-233, -93, null, null], "900 K": [-229, -133, null, null]}, "b": {"300 K": [null, -47, null, null], "600 K": [null, -94, null, null], "900 K": [-234, -135, null, null]}, "c": {"300 K": [-148, -48, null, null], "600 K": [-236, -96, null, null], "900 K": [-242, -138, null, null]}}, "conductivity_over_relaxation_time_1e18_per_ohm_m_s": {"300 K": [0.4, 2.8, null, null], "600 K": [0.35, 2.7, null, null], "900 K": [0.46, 2.5, null, null]}, "conductivity_over_relaxation_time_by_axis_1e18_per_ohm_m_s": {"a": {"300 K": [0.38, 2.7, null, null], "600 K": [0.33, 2.5, null, null], "900 K": [0.44, 2.3, null, null]}, "b": {"300 K": [null, 2.8, null, null], "600 K": [null, 2.7, null, null], "900 K": [0.46, 2.5, null, null]}, "c": {"300 K": [0.42, 3.0, null, null], "600 K": [0.37, 2.9, null, null], "900 K": [0.49, 2.7, null, null]}}, "undoped_seebeck_coefficient_microvolt_per_K": {"300 K": -663, "600 K": -334, "900 K": -224}, "undoped_seebeck_coefficient_with_scattering_by_density_of_states_microvolt_per_K": {"300 K": -749, "600 K": -355, "900 K": -227}, "undoped_seebeck_coefficient_by_axis_microvolt_per_K": {"a": {"300 K": null, "600 K": -316, "900 K": -211}, "b": {"300 K": null, "600 K": null, "900 K": -223}, "c": {"300 K": null, "600 K": -353, "900 K": -238}}, "undoped_conductivity_over_relaxation_time_1e18_per_ohm_m_s": {"300 K": null, "600 K": 0.039, "900 K": 0.3}, "undoped_conductivity_over_relaxation_time_by_axis_1e18_per_ohm_m_s": {"a": {"300 K": null, "600 K": 0.038, "900 K": 0.29}, "b": {"300 K": null, "600 K": null, "900 K": 0.3}, "c": {"300 K": null, "600 K": 0.041, "900 K": 0.31}}, "undoped_carriers_of_each_sign_per_cm3": {"300 K": 340000000000000.0, "600 K": 1e+17, "900 K": 9.1e+17}, "fermi_level_above_the_conduction_band_bottom_eV": {"300 K": [0.05, 0.22, null, null], "600 K": [0.01, 0.21, null, null], "900 K": [-0.03, 0.18, null, null]}, "conductivity_mass_in_electron_masses": {"300 K": [0.07, 0.099, null, null], "600 K": [0.081, 0.1, null, null], "900 K": [0.095, 0.11, null, null]}, "seebeck_mass_in_electron_masses": {"300 K": [null, 0.074, null, null], "600 K": [0.065, 0.078, null, null], "900 K": [0.073, 0.082, null, null]}, "highest_power_factor_over_relaxation_time_1e10_W_per_m_K2_s": {"300 K": null, "600 K": 2.5, "900 K": 4.6}, "doping_at_that_power_factor_per_cm3": {"300 K": null, "600 K": 5e+18, "900 K": 1e+19}, "seebeck_coefficient_at_that_power_factor_microvolt_per_K": {"300 K": null, "600 K": -128, "900 K": -122}, "gap_of_these_bands_eV": 0.45}, "ground_state": {"method": "r²SCAN+rVV10", "program": "dft", "energy_above_hull_meV_per_atom": 20, "magnetic_order": "none"}, "notes_on_the_results": {"notes": ["The undoped crystal's own electrons and holes change the coefficient by 10 μV/K or more up to 10¹⁸ per cm³ at 900 K, and the second set's often at heavier doping and lower temperature too. Those values hang on the gap, and on giving electrons and holes the same relaxation time. r²SCAN usually makes a gap too narrow. HSE06 gives these bands a gap of 0.97 eV.", "The bands have a gap of 0.45 eV, against a gap of 0.55 eV without spin–orbit coupling.", "Within 0.3 eV of their bottom, the conduction bands have minima at Γ (one valley).", "The sums count the calculated bands' states within 1.2 eV of the band edges, with BoltzTraP2's limit on the Fermi function's argument (fd._FD_XMAX) set to 60. For the second set, our script finds the mean squared velocity at each energy in bins of 0.005 meV, on up to eight randomly shifted k-meshes.", "BoltzTraP2 interpolated the bands from 388 k-points that symmetry leaves distinct, and misses further points near the edges by about 1 meV. The crystal's lattice planes lie up to 8.3 Å apart, so each k-point near a band edge was put on a line of 12 across the zone, at right angles to those planes. As a check, the sums were repeated with lines of half as many, and with a Fourier series that is smoother from one line to the next, each time with other random shifts. That changes the given tables of Seebeck coefficients and conductivities by 5% or less, with a coefficient's size taken as at least 86 μV/K and at most 500. Any that it changes by over 5%, or doesn't give, is null, as is an axis's coefficient wherever its conductivity is. So is any mass or power factor that rests on one, or itself changes by over 10%, or whose best doping isn't settled.", "A Seebeck coefficient is also null where the Fermi level would lie over 0.5 eV beyond the gap, which wasn't calculated."]}, "run_times": {"this_property": ["r²SCAN single point, 2 runs (16 atoms): 31 s (36 k-points) and 46 s (96 k-points) on 4 vCPUs (AMD EPYC).", "r²SCAN single point with band energies (16 atoms, 72 k-points, bands at 93 k-points): 37 s on 16 vCPUs (AMD EPYC).", "r²SCAN single point with band energies (16 atoms, 72 k-points, bands at 4 k-points): 61 s on 4 vCPUs (AMD EPYC).", "r²SCAN+SOC single point with band energies, 4 runs (16 atoms, 48 k-points): from 53 s (bands at 25 k-points) to 86 s (bands at 52 k-points) on 16 vCPUs (AMD EPYC), summing to 4.2 min.", "r²SCAN+SOC single point with band energies, 2 runs (16 atoms, 48 k-points, bands at 145 k-points): 3.7 to 6.2 min each on 16 vCPUs (Intel Xeon).", "BoltzTraP2, band interpolation and Boltzmann transport, 3 runs (16 atoms, 14 bands): from 13 s (388 irreducible k-points) to 20 s (295 irreducible k-points) on 4 vCPUs (Intel Xeon), summing to 52 s.", "BoltzTraP2, band interpolation and search for valleys (16 atoms, 14 bands, 104 irreducible k-points): 5 s on 4 vCPUs (AMD EPYC).", "Together these used 4.2 vCPU-hours."]}}